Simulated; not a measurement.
{"formula": "K3CuMg2Cl9", "space_group": "C2/m", "property": "relaxed structure and formation energy", "method": {"name": "r²SCAN", "program": "dft", "known_error": "On oxides and halides in our tests, it missed measured formation enthalpies by 0.07 eV per atom and volumes by 1% on average. Its competing phases and elements may have used any of our builds. Put on one zero, their energies agreed within 0.13 meV per atom in nine of ten, but about one magnetic run in fifty ended in another state."}, "notes": ["A learned potential took the relaxation's first steps, and DFT finished it. No distortion of lower symmetry was looked for, except any that an order of spins or orbitals brings, so the crystal may be unstable against one.", "The hull is built from a list of measured and predicted phases of these elements, in the same method. Most of those were relaxed by a learned potential and then loosely by DFT, which in a few left the potential's cell as it was.", "In our tests the cohesive energies of 22 transition metals missed by 0.4 eV per atom on average, and a compound carries its elements' errors in proportion.", "A label such as K1 counts that element's sites, in the structure's order.", "The formation energy is relative to bcc K, fcc Cu, hcp Mg and Cl₂ molecules.", "Our list of phases has no other structure of this formula, so none was compared.", "Its gap is called direct or indirect in the zone of the magnetic cell, which is twice as large as the crystal's primitive cell and folds its bands.", "r²SCAN can choose the wrong magnetic order, or give one to a crystal that really has none."], "caution": "Some of these results are doubtful; see the notes after them.", "values": {"formation_energy_eV_per_atom": -1.894, "energy_above_hull_meV_per_atom": 45, "cohesive_energy_eV_per_atom": 3.33, "band_gap_eV": 0.59, "gap_is_direct": true, "least_direct_gap_eV": 0.59, "density_g_per_cm3": 2.53, "volume_Å3_per_atom": 24.0, "magnetic_order": "antiferromagnetic", "kind_of_order_is_decided_in_this_method": true, "net_moment_μB_per_formula_unit": 0.0, "dimensions_of_bonding": 3, "is_polar": false, "nearest_neighbours_Å": {"Cu–Cl": 2.25, "Mg–Cl": 2.45, "K–Cl": 3.14}, "neighbours": {"K1": "12 Cl at 3.14 to 3.67 Å [KCl₁₂ cuboctahedron]", "K2": "11 Cl at 3.29 to 3.63 Å [1 more Cl at 4.06 Å]", "Cu": "6 Cl (2 at 2.25 and 4 at 2.55 Å, the nearest two 180° apart) [CuCl₆ octahedron, uneven bonds]", "Mg": "6 Cl at 2.45 to 2.60 Å [MgCl₆ octahedron, angles 84 to 95°]", "Cl1 and Cl2": "2 Mg at 2.48 to 2.50 Å (180° apart) and 4 K at 3.44 to 3.50 Å", "Cl3": "1 Cu at 2.25 Å, 1 Mg at 2.60 Å and 3 K (1 at 3.14 and 2 at 3.52 Å)", "Cl4": "1 Mg at 2.45 Å, 1 Cu at 2.55 Å and 4 K at 3.29 to 3.67 Å"}, "lowest_mixture_of_other_formulas": [{"formula": "KMgCl3", "space_group": "Pnma", "share_of_atoms": 0.667, "formation_energy_eV_per_atom": -2.223, "structure_is_from": "Alexandria"}, {"formula": "KCuCl3", "space_group": "P2_1/c", "share_of_atoms": 0.333, "formation_energy_eV_per_atom": -1.368, "structure_is_from": "the Materials Project"}], "energy_above_that_mixture_meV_per_atom": 45}, "structure": {"cell": {"a": 12.06, "b": 7.009, "c": 8.523, "beta": 92.12}, "sites": [["K", "2a", 0, 0, 0], ["K", "4i", 0.3412, 0, 0.3269], ["Cu", "2c", 0, 0, 0.5], ["Mg", "4i", 0.3298, 0, 0.8279], ["Cl", "2b", 0, 0.5, 0], ["Cl", "4e", 0.25, 0.25, 0], ["Cl", "4i", 0.1337, 0, 0.6909], ["Cl", "8j", 0.1059, 0.2528, 0.3511]], "relaxed_in": "r²SCAN", "before_relaxation": {"source": "a calculated one from the Alexandria database", "space_group": "P-3m1", "cell": {"a": 7.035, "c": 8.654}, "sites": [["K", "1a", 0, 0, 0], ["K", "2d", "1/3", "2/3", 0.3398], ["Cu", "1b", 0, 0, 0.5], ["Mg", "2d", "1/3", "2/3", 0.8331], ["Cl", "3e", 0.5, 0, 0], ["Cl", "6i", 0.1653, 0.8347, 0.6625]]}}, "notes_on_the_results": {"notes": ["The crystal's relaxation began in space group P-3m1 with 15 atoms in the primitive cell, and didn't keep that symmetry.", "Through its 6 Cl, Cu shares corners with 6 Mg. Through its 6 Cl, Mg shares corners with 3 Cu and 3 Mg (Mg–Cl–Mg 180°). That count leaves out K.", "Against the structure on which the magnetic orders were first compared, the lowest one's relaxation strains the crystal by up to 2.1% and shifts atoms by up to 0.45 Å.", "Without a U, the gap in r²SCAN of a compound with moments on an open d shell can be several times too narrow."]}, "run_times": {"relaxation_and_ground_state": ["The learned potential PET-MAD, first guess at the structure, which DFT may not use (15 atoms): 12 s on 4 vCPUs (Intel Xeon).", "r²SCAN single point, 4 runs (15 atoms): from 13 s (100 k-points, light settings) to 25 s (72 k-points, spin-polarised, light settings) on 4 vCPUs (Intel Xeon), summing to 81 s.", "r²SCAN single point, 13 runs (spin-polarised): from 11 s (15 atoms, 144 k-points, light settings) to 94 s (60 atoms, 48 k-points, light settings) on 16 vCPUs (Intel Xeon), summing to 7.6 min.", "r²SCAN relaxation, 3 runs (spin-polarised): from 22 s (15 atoms, 135 k-points, 4 steps) to 2.2 min (30 atoms, 60 k-points, 10 steps) on 16 vCPUs (Intel Xeon), summing to 4.5 min.", "r²SCAN single point with band energies, 2 runs (30 atoms, 72 k-points, spin-polarised): 60 s (bands at 26 k-points) and 2.5 min (bands at 78 k-points) on 16 vCPUs (Intel Xeon).", "Together these used 4.3 vCPU-hours."]}}